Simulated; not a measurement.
{"material": "amorphous Hf₇₄Ti₁₂Ta₈Mg₆ oxide", "family": "amorphous high-κ oxides", "design": {"base": "Hf", "second": "Mg", "second_percent": 6, "third": "Ta", "third_percent": 8, "fourth": "Ti", "fourth_percent": 12, "nitrogen": 0}, "nominal_atomic_percent": {"Hf": 24.83, "Mg": 2.01, "O": 66.44, "Ta": 2.68, "Ti": 4.03}, "method": "The learned potential PET-MAD-S 1.6 cooled 6 melts of about 99 atoms (starting temperature 4100 to 4400 K) at 91 to 290 K/ps, with its pressure corrected to DFT's, to 45% of their starting temperature, and then to 300 K in a few ps. r²SCAN+rVV10 then relaxed each glass's atoms and volume at 0 K. Springs kept the hot anions from pairing. So fast a quench leaves more disorder than a real glass has, and the composition may really crystallise or unmix. VASP then calculated the cells in r²SCAN+rVV10 at one k-point, without spin. A cell counts as relaxed if no force is over 0.15 eV/Å. A learned potential proposes how the ions follow a strain or a field, and directions in which it slides are pinned. That can leave one cell's modulus a fifth too high. The moduli are Voigt's averages, an upper bound. Neighbours are counted within 1.32 times the cation's usual distance to its three nearest anions, and their means are over the cations. The mean bond length averages each kind of bond's median. The formation energy is from the elements' crystals and molecules, whose runs had their own cutoff and k-meshes, with no correction. The electrons' responses are plain r²SCAN's. The spectrum is of independent electrons on a finer mesh, with the empty bands raised by HSE06's shift. Tauc's line is fitted where α is 30,000 to 200,000 per cm, and no gap is given where it ends well below the cells' lowest transitions. The index is at 633 nm, from ε∞ in a finite field, with that spectrum's dispersion.", "check_against_measurements": {"summary": "Against measurements on dense films and bulk glasses of oxides and oxynitrides, this method's mean error, and its root-mean-square error in a change, were: density 1% low and 5% (45 cases); Young's modulus 18% low and 21% (29 cases); index 1% high and 3% (34 cases); dielectric constant κ 3% low and 37% (76 cases); Tauc gap 13% low and 23% (31 cases, and 1 with no value). Over amorphous materials of all sorts, they were 1% high and 2% for 50 bond lengths, and 1% high and 13% for 53 coordination numbers. No formation energy or thermal conductivity was compared.", "properties": {"density": {"bar": "met", "least_change_taken_as_resolved": "12%"}, "Young's modulus": {"bar": "missed, with an error in a change of 21% (23% among films), against a bar of 11% and 64% for predicting no change", "least_change_taken_as_resolved": "26%"}, "refractive index": {"bar": "missed, with an error in a change of 4.1% among films, against a bar of 3.5% and 19% for predicting no change", "least_change_taken_as_resolved": "7%"}, "dielectric constant κ": {"bar": "missed, with an error in a change of 37% (45% among films), against a bar of 15% and 90% for predicting no change", "least_change_taken_as_resolved": "57%"}, "Tauc gap": {"bar": "missed, with an error in a change of 23%, against a bar of 9% and 39% for predicting no change", "least_change_taken_as_resolved": "26%"}, "mean bond length": {"bar": "missed, with an error in a change of 2.7% among films, against a bar of 2% and 22% for predicting no change", "least_change_taken_as_resolved": "4%"}, "mean coordination number": {"bar": "missed, with an error in a change of 13% (15% among films), against a bar of 10% and 69% for predicting no change", "least_change_taken_as_resolved": "17%"}}}, "density_g_per_cm3": {"mean": 8.49, "standard_error": 0.079, "cells": 6}, "youngs_modulus_gpa": {"mean": 136.378, "standard_error": 7.704, "cells": 6}, "refractive_index": {"mean": 2.126, "standard_error": 0.008, "cells": 4}, "static_dielectric_constant": {"mean": 20.309, "standard_error": 0.852, "cells": 4}, "tauc_gap_ev": {"mean": 4.451, "standard_error": 0.111, "cells": 4}, "mean_coordination": {"mean": 6.215, "standard_error": 0.056, "cells": 6}, "mean_bond_length_angstrom": {"mean": 2.075, "standard_error": 0.002, "cells": 6}, "formation_energy_ev_per_atom": {"mean": -3.573, "standard_error": 0.009, "cells": 6}, "reuss_lower_bound_on_youngs_modulus_gpa": 118.489, "neighbours": {"Hf": {"O": {"number": 6.446, "median_distance_angstrom": 2.107}}, "Mg": {"O": {"number": 5.167, "median_distance_angstrom": 2.033}}, "O": {"Hf": {"number": 2.409, "median_distance_angstrom": 2.107}, "Mg": {"number": 0.157, "median_distance_angstrom": 2.033}, "Ta": {"number": 0.24, "median_distance_angstrom": 1.982}, "Ti": {"number": 0.333, "median_distance_angstrom": 1.936}}, "Ta": {"O": {"number": 5.938, "median_distance_angstrom": 1.982}}, "Ti": {"O": {"number": 5.5, "median_distance_angstrom": 1.936}}}, "spectrum": {"note": "Near and below the gap it includes the defect states that so fast a quench leaves.", "photon_energy_ev": [3.5, 4.0, 4.5, 5.0, 5.5, 6.0, 6.5, 7.0, 7.5], "epsilon_2": [0.0, 0.0, 0.016, 0.27, 0.932, 1.661, 2.406, 3.492, 4.421]}, "notes_on_the_results": {"remarks": ["1 of the 6 melts showed Bragg peaks at first, and ended amorphous only when cooled again, faster.", "HSE06's highest filled and lowest empty levels at Γ, which may be a defect's, lie 4.45, 4.66, 4.54, 4.38 eV apart in the cells. It puts the six levels on each side of the gap 1.24 eV further apart, on average, than r²SCAN does.", "Tauc's line is fitted to the cells' mean r²SCAN spectrum of independent electrons, raised by that much, where α is 30,000 to 200,000 cm⁻¹. α first reaches 10,000 cm⁻¹ at 4.80 eV and 100,000 cm⁻¹ at 5.50 eV.", "The cells' own indices are 2.133, 2.138, 2.129, 2.102, and those cells' mean density is 8.565 g/cm³."]}, "run_times": ["melt and quench on the learned potential PET-MAD-S 1.6 (with VASP's single points, to correct its pressure), 6 runs (98 to 102 atoms): 3,317 to 5,145 s each on 4 vCPUs (Intel Xeon).", "r²SCAN+rVV10 relaxation in VASP, 6 runs (98 to 102 atoms): 522 to 1,777 s each on 16 vCPUs (AMD EPYC, Intel Xeon).", "r²SCAN response to a field in VASP, 4 runs (98 to 102 atoms): 1,626 to 2,177 s each on 16 vCPUs (AMD EPYC).", "r²SCAN+rVV10 force constants in VASP, 4 runs (98 to 102 atoms): 853 to 1,367 s each on 16 vCPUs (AMD EPYC, Intel Xeon).", "r²SCAN+rVV10 elastic constants in VASP, 6 runs (98 to 102 atoms): 1,011 to 2,155 s each on 16 vCPUs (AMD EPYC, Intel Xeon).", "HSE06 levels in VASP, 4 runs (98 to 102 atoms): 178 to 497 s each on 16 vCPUs (AMD EPYC, Intel Xeon).", "r²SCAN optical spectrum in VASP, 4 runs (98 to 102 atoms): 886 to 1,095 s each on 16 vCPUs (AMD EPYC)."]}